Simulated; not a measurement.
{"formula": "B6C", "space_group": "R-3m", "property": "relaxed structure and formation energy", "method": {"name": "r²SCAN", "program": "dft", "known_error": "On alloys and other crystals with few anions or none in our tests, it missed measured formation enthalpies by 0.05 eV per atom and volumes by 1.5% on average. Its competing phases and elements may have used one too. Put on one zero, their energies agreed within 0.13 meV per atom in nine of ten, but about one magnetic run in fifty ended in another state."}, "notes": ["A learned potential took the relaxation's first steps, and DFT finished it. No distortion of lower symmetry was looked for, except any that an order of spins or orbitals brings, so the crystal may be unstable against one.", "The hull is built from a list of measured and predicted phases of these elements, in the same method. Most of those were relaxed by a learned potential and then loosely by DFT, which in a few left the potential's cell as it was.", "The states at the Fermi level are averaged over about 0.1 eV.", "A label such as B1 counts that element's sites, in the structure's order."], "values": {"formation_energy_eV_per_atom": -0.043, "energy_above_hull_meV_per_atom": 54, "cohesive_energy_eV_per_atom": 6.44, "band_gap_eV": 0.0, "states_at_fermi_level_per_eV_per_atom": 0.08, "unenhanced_sommerfeld_coefficient_mJ_per_K2_per_mol_of_atoms": 0.2, "density_g_per_cm3": 2.36, "volume_Å3_per_atom": 7.74, "magnetic_order": "none", "dimensions_of_bonding": 3, "is_polar": false, "nearest_neighbours_Å": {"B–C": 1.54, "B–B": 1.7}, "neighbours": {"B1": "6 B at 1.70 to 1.87 Å", "B2": "1 C at 1.54 Å and 5 B (3 at 1.78 and 2 at 1.80 Å)", "C": "3 B at 1.54 Å"}, "lowest_mixture_of_other_formulas": [{"formula": "B13C2", "space_group": "R-3m", "share_of_atoms": 0.857, "formation_energy_eV_per_atom": -0.092, "structure_is_from": "the Materials Project"}, {"formula": "B4C", "space_group": "Cm", "share_of_atoms": 0.143, "formation_energy_eV_per_atom": -0.127, "structure_is_from": "the Materials Project"}], "energy_above_that_mixture_meV_per_atom": 54}, "measured": ["Measured on B6C (Cmcm): volume 8.21 Å³/atom (diffraction)."], "structure": {"cell": {"a": 5.541, "c": 12.218}, "sites": [["B", "18h", 0.1125, 0.8875, 0.3886], ["B", "18h", 0.1601, 0.8399, 0.1409], ["C", "6c", 0, 0, 0.1307]], "relaxed_in": "r²SCAN", "before_relaxation": {"source": "a calculated one from the Open Quantum Materials Database", "space_group": "R-3m", "cell": {"a": 5.556, "c": 12.224}, "sites": [["B", "18h", 0.1118, 0.8882, 0.3885], ["B", "18h", 0.16, 0.84, 0.1408], ["C", "6c", 0, 0, 0.1305]]}}, "notes_on_the_results": {"notes": ["The formation energy is relative to α-rhombohedral B and graphite.", "Another structure of this formula, in space group Cmcm, lies 3 meV per atom below the crystal, which counts as a tie, and has nearly the same volume.", "No moments survive from a start with parallel spins.", "It has no gap, as the valence and conduction bands overlap, by at least 0.41 eV."]}, "run_times": {"relaxation_and_ground_state": ["The learned potential PET-MAD, first guess at the structure, which DFT may not use (14 atoms): 13 s on 4 vCPUs (Intel Xeon).", "r²SCAN single point, 4 runs (14 atoms): from 4 s (80 k-points, spin-polarised) to 14 s (1,024 k-points) on 4 vCPUs (AMD EPYC), summing to 30 s.", "r²SCAN relaxation (14 atoms, 7×7×7 k-mesh, 6 steps): 5 s on 16 vCPUs (AMD EPYC).", "r²SCAN single point with band energies, 2 runs (14 atoms, 484 k-points): 8 s (bands at 247 k-points) and 11 s (bands at 782 k-points) on 16 vCPUs (AMD EPYC).", "r²SCAN single point with band energies, 2 runs (14 atoms, 484 k-points): 5 s (bands at 11 k-points) and 15 s (bands at 21 k-points) on 4 vCPUs.", "Together these used 11 vCPU-minutes."]}}